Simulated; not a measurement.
{"property": "binding of a point defect to a dislocation", "host": "BAs", "host_structure": "zinc-blende", "dislocation": "90° Shockley partial", "burgers_vector": "1/6⟨112⟩, 1.95 Å long", "line": "⟨110⟩", "glide_plane": "{111}", "core": "As core", "form": "glide set, with the double-period reconstruction", "defect": "interstitial Ni", "series": ["Interstitials at the 90° Shockley partial (As core; double period) in BAs, by defect", "Interstitial Ni at the dislocations of BAs, by dislocation"], "definition": "The defect's energy in the perfect crystal less that at its best place found at the core, each over the same cell without it, so that a positive value means attraction. The defect is defined by the atoms added and removed, and may take any shape. The main value has the Fermi level 15% of the way up each method's own gap, which is about as near to the middle as the clean cores stay neutral in both r²SCAN and HSE06, and on each side the charge that HSE06 makes stable there, among those found. The cores' own bands keep their filling.", "cell": "A periodic cell of 576 atoms, 13.5 Å long along the line, has two straight dislocations of opposite sign, joined by a ribbon of intrinsic stacking fault. Each lies 17 Å from the nearest other, and the cell was strained to cancel its mean stress, except along the line. The two cores are chemically unlike, and can carry opposite charges, which shifts each one's electrostatic potential. One dislocation takes the defect.", "method": "Plane-wave PAW DFT in our DFT code, at 0 K, with no vibrations or spin–orbit coupling. Every run has a cutoff of 330 eV (the middle of its fade, and below the program's default for many elements), with our DFT code's larger frozen core for As, and Gaussian smearing of 0.01 eV. r²SCAN relaxed the structures, at its own lattice. The values in HSE06 and a dielectric-dependent r²SCAN hybrid (10.7% exact exchange, which is 1/ε∞ in r²SCAN) are single points on those. Each supercell's energy follows our DFT code's search for lower electronic states, magnetic ones included. The reference is a perfect supercell of 576 atoms with the same length along the line. Forces are under 0.02 eV/Å, at the k-point (¼, ¼, ¼). Charged cells have Kumagai and Oba's correction, with r²SCAN's static permittivity (a mean of 9.4), and the two cells are aligned by the potential at the atoms farthest from the cores. A charge counts only where our own test finds its carriers bound to the defect, and not spread through the cell or along a core. A carrier that only a hybrid's own relaxation would trap is missed.", "search": "At the core the learned potential PET-OMat made 96 relaxations, from unlike hollows and other places and from random leaps. At each charge of the main search another learned potential relaxed 76 starts. In 112 more in all, the interstitial had changed places with a near atom. DFT relaxed 28 structures: the lowest of those, and at other charges its own lowest and some with a bond opened, and some for their likeness to the crystal's best. The perfect crystal was searched likewise, with 5 in DFT.", "known_errors": "This kind of calculation missed its small check against measurements. In Si, r²SCAN binds neutral O 44% and neutral B 90% more strongly than measured, and neutral Au 53% more weakly, though measurements average over sites. A weaker check of sites, mostly against images of nitride alloys, passed with 9 of 10: in eight cases in GaN, AlN and diamond (four from one experiment) r²SCAN puts the solute on the observed side of the core, as its size alone would, and in GaN it picks the dislocation that gathers more Al, but not the one that gathers more Mg. Binding energies in other hosts, and the charge levels, are unchecked. In 15 repeats, a cell with 1.8 times the atoms changed r²SCAN's binding by 0.025 eV (3%) on average, and by up to 0.08 eV (20%) for a charged dopant in GaAs. In 5, a longer line changed it by 0.016 eV (1%) on average. In 29 random cases, two searches from different seeds, one twice as wide and neither with exchanges of atoms, gave main values within 0.05 eV in 25. For a vacancy and an interstitial in SiC they differed by 0.6 and 0.7 eV (19 and 66%). In 6 cases the energy at some charge differed by over 0.1 eV, so the other charges and the levels are less sure. On 67 bindings in 14 semiconductors, r²SCAN in VASP differed by 0.024 eV (2%) on average, and at most by 0.18 eV (43%), for Cu in InP. That leaves out five in which VASP ended in another spin state, and those in which it gave no value. In 58 tests of r²SCAN, PBEsol and RPBE on small cells, these settings gave forces within 0.5% of those at 600 eV with the default cores.", "charge": {"at_the_core": 0, "in_the_perfect_crystal": 0}, "binding_energy_eV": {"r²SCAN": 1.11, "HSE06": 1.06, "dielectric-dependent r²SCAN hybrid": 1.14}, "by_charge": {"+2": {"r²SCAN at the core": "leaves holes in a band", "r²SCAN in the perfect crystal": "not calculated"}, "+1": {"r²SCAN at the core": "leaves holes in a band", "r²SCAN in the perfect crystal": "4 B + 6 As at 2.11–2.48 Å, 1.0 μB, and metastable, as freeing carriers to a band gains 0.11 eV"}, "0": {"r²SCAN at the core": "2 B + 3 As at 1.91–2.31 Å, 0.0 μB, and metastable, as freeing carriers to a band gains 0.12 eV", "r²SCAN in the perfect crystal": "4 B + 6 As at 2.11–2.46 Å, 0.0 μB"}, "−1": {"r²SCAN at the core": "1 B + 2 As at 1.87–2.24 Å, 1.0 μB, and metastable, as freeing carriers to a band gains 0.41 eV", "r²SCAN in the perfect crystal": "leaves electrons in a band"}, "−2": {"r²SCAN at the core": "2 B + 4 As at 2.01–2.34 Å, 0.0 μB", "r²SCAN in the perfect crystal": "leaves electrons in a band"}, "−3": {"r²SCAN at the core": "2 B + 3 As at 1.97–2.36 Å, 1.0 μB, but not stable while the clean core is neutral, so the core itself may hold these carriers", "r²SCAN in the perfect crystal": "not calculated"}}, "charge_levels": {"about": "Transitions between the charges that count, in eV above the perfect crystal's valence edge, so with no shallow, hydrogen-like ones. HSE06 has only the charges that r²SCAN makes stable, or nearly so, in or near its gap, at the core or in the crystal. The core's are given only within the window in which the clean core stays neutral, as judged by the clean array's bands and by opening a bond to trap two carriers. Here it's narrowed by a deeper trap, which separate runs found by relaxing a guest's charged form without the guest.", "r²SCAN": {"crystal's_gap": 1.4, "in_the_perfect_crystal": "none found", "window": [0.11, 0.23], "at_the_core": "none found"}, "HSE06": {"crystal's_gap": 1.84, "in_the_perfect_crystal": {"+1/0": 0.25}, "window": [0.13, 0.6], "at_the_core": {"0/−2": 0.31}, "binding_eV_with_the_Fermi_level_at_the_window's_ends": [0.94]}}, "by_place": {"about": "r²SCAN's binding at each unlike place that it relaxed, with the charge 0 there and in the perfect crystal. It leaves out 1 where the defect didn't hold that charge or the other dislocation changed, which may be lower.", "columns": ["x from the core's middle (Å)", "y", "the clean site's volume (% over the crystal's)", "nearest atoms", "binding (eV)"], "rows": [[2.1, 1.0, 7.0, "2 B + 3 As at 1.91–2.31 Å"], [1.3, 0.2, 7.9, "1 B + 3 As at 1.92–2.34 Å", 1.02], [-1.3, 0.5, 7.0, "4 B + 4 As at 2.07–2.57 Å", 1.01]]}, "structures_in_r²SCAN": {"about": "Of the main states. Atoms are given in Å from the guest, with z along the line, and at the core y normal to {111}. The crystal's nearest neighbours are 2.07 Å apart. An interstitial's clean site is the six nearest atoms of the clean cell. A Löwdin charge depends on its basis, and suits only a comparison of the two places.", "clean_core": {"period_ang": 6.77, "in_6.77_ang_of_line": {"rings_of_3_4_5_or_7_atoms": {"5": 4, "7": 8}, "atoms_without_their_four_usual_neighbours": {"As bonded to 1 As and 3 B": 4}}, "shortest_and_longest_bonds_ang": {"B–As": [2.02, 2.24], "As–As": [2.54, 2.55]}, "least_and_greatest_bond_angle_deg": [94, 134]}, "at_the_core": {"ang_from_the_core's_middle": 2.3, "side": "away from the extra half-plane (stretched)", "clean_site's_Voronoi_volume_percent_over_the_crystal's": 7.0, "nearest_atoms": "2 B + 3 As at 1.91–2.31 Å", "host_atoms_that_moved_over_0.3_bonds": 0, "Lowdin_charge_e": 0.57, "moment_added_to_the_cell_muB": 0.0, "atoms": ["Ni 0.00 0.00 0.00", "B 0.49 1.76 -0.57", "B 1.57 -0.95 1.09", "As 1.43 1.16 1.26", "As 0.70 -1.94 -0.86", "As -2.11 0.82 -0.49", "B -2.60 -1.17 -0.39", "As 1.41 1.04 -2.30", "B 1.73 -1.06 -2.38", "As -1.55 -2.00 -1.96", "As -2.19 -1.96 1.50", "As 0.79 -1.75 2.78", "B -1.16 -1.05 3.02", "B 0.28 1.79 2.88", "As -1.69 0.99 2.87", "B -2.92 1.62 1.20"]}, "in_the_perfect_crystal": {"nearest_atoms": "4 B + 6 As at 2.11–2.46 Å", "host_atoms_that_moved_over_0.3_bonds": 0, "Lowdin_charge_e": 0.64, "moment_added_to_the_cell_muB": 0.0, "relaxation_volume_from_the_cell's_pressure_ang3": 8.0, "atoms": ["Ni 0.00 0.00 0.00", "B 1.00 -0.71 -1.72", "B -2.00 -0.71 0.01", "B 0.00 2.12 0.01", "B 1.00 -0.71 1.73", "As -1.00 -1.42 -1.73", "As 1.01 1.42 -1.73", "As -2.01 1.42 0.01", "As 2.01 -1.42 0.01", "As -1.00 -1.42 1.74", "As 1.01 1.42 1.74"]}}, "run_times": ["r²SCAN relaxation of the host alone in the dipole's cell, with a search for lower electronic states, in our DFT code (576 atoms): 20 s on one H100.", "a search of a defect's sites and shapes, with the learned potential PET-OMat, 2 runs (576 atoms): 261 to 564 s each on 16 vCPUs (AMD EPYC 9755).", "r²SCAN relaxation of the defect in the dipole's cell, with a search for lower electronic states, in our DFT code, 28 runs (577 atoms): 34 to 68 s each on one H100.", "relaxations with a learned potential, and not DFT, 15 runs (577 atoms): 5 to 26 s each on one shared H100.", "r²SCAN relaxation of the host after the guest has left, in the dipole's cell, with a search for lower electronic states, in our DFT code, 3 runs (576 atoms): 24 to 26 s each on one H100.", "HSE06 single point of the defect in the dipole's cell, with a search for lower electronic states, in our DFT code, 3 runs (577 atoms): 48 to 66 s each on one H100.", "HSE06 single point of the host alone in the dipole's cell, with a search for lower electronic states, in our DFT code (576 atoms): 34 s on one H100.", "r²SCAN relaxation of carriers that the clean core traps, in the dipole's cell, with a search for lower electronic states, in our DFT code, 2 runs (576 atoms): 22 s each on one H100.", "HSE06 single point of carriers that the clean core traps, in the dipole's cell, with a search for lower electronic states, in our DFT code (576 atoms): 34 s on one H100.", "dielectric-dependent r²SCAN hybrid single point of the defect in the dipole's cell, with a search for lower electronic states, in our DFT code (577 atoms): 54 s on one H100.", "dielectric-dependent r²SCAN hybrid single point of the host alone in the dipole's cell, with a search for lower electronic states, in our DFT code (576 atoms): 42 s on one H100.", "r²SCAN relaxation of the host alone in the perfect supercell, with a search for lower electronic states, in our DFT code (576 atoms): 20 s on one H100.", "r²SCAN relaxation of the defect in the perfect supercell, with a search for lower electronic states, in our DFT code, 5 runs (577 atoms): 30 to 45 s each on one H100.", "HSE06 single point of the defect in the perfect supercell, with a search for lower electronic states, in our DFT code, 2 runs (577 atoms): 46 to 217 s each on one H100.", "HSE06 single point of the host alone in the perfect supercell, with a search for lower electronic states, in our DFT code (576 atoms): 38 s on one H100.", "dielectric-dependent r²SCAN hybrid single point of the defect in the perfect supercell, with a search for lower electronic states, in our DFT code (577 atoms): 61 s on one H100.", "dielectric-dependent r²SCAN hybrid single point of the host alone in the perfect supercell, with a search for lower electronic states, in our DFT code (576 atoms): 47 s on one H100."]}